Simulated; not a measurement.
{"formula": "Ba8ZrTi7O24", "space_group": "I4mm", "property": "phonon spectrum", "method": {"name": "harmonic phonons by finite displacements in r²SCAN", "program": "Our DFT code for the forces and phonopy 4.13 for the interpolation, with our own scripts for the force constants and sums", "known_error": "In our tests of r²SCAN, 11 of 136 crystals with a measured structure had an imaginary mode, and in 7 crystals whose lowest mode was at 20i to 73i cm⁻¹, VASP's lay within 9 cm⁻¹ of it."}, "notes": ["The force constants are from frozen waves at 4 distinct wavevectors, on a superlattice that is at least 16 Å across.", "The LO–TO splitting is from Born charges and ε∞ found by perturbation theory in our DFT code with r²SCAN.", "The zone's boundary is listed only where a wave doubles the cell.", "But for a few atoms, the crystal's cell is nearly 8 copies of a smaller one.", "The smaller cell's bands and phonon branches are folded into this one's zone, so a gap may be direct, or a state or mode lie at Γ, only by that folding.", "The dispersion's lines are in the reciprocal axes of the conventional cell, and run from Γ up to the wave that doubles the primitive cell. A point with * is interpolated, which is least sure for the lowest branches, and can make a real mode imaginary. At ζ = 0 the longitudinal modes have their shift for that direction. Only the lowest and the highest modes are listed, and … stands for the rest.", "A negative frequency is an imaginary one.", "Wavevectors q are in the reciprocal axes of the conventional cell.", "The remaining notes are on the crystal's structure and ground state.", "The gap in r²SCAN is typically 20 to 30% too narrow, by our tests."], "caution": "Some of these results are doubtful; see the notes after them.", "values": {"has_imaginary_modes": true, "most_imaginary_frequency_cm-1": -181, "most_imaginary_at": "Γ", "highest_frequency_cm-1": 801, "optical_frequencies_at_gamma_cm-1": [-181, -181, -166, -166, -145, -145, 99, 99, 100, 100, 100, 103, 105, 107, 107, 108, 109, 109, 110, 113, 115, 117, 120, 125, 131, 131, 147, 159, 161, 162, 162, 170, 170, 172, 172, 192, 195, 197, 198, 198, 202, 215, 223, 225, 225, 225, 230, 230, 251, 251, 269, 269, 270, 277, 280, 280, 286, 286, 297, 297, 300, 300, 314, 316, 320, 325, 325, 340, 340, 340, 346, 346, 346, 348, 354, 357, 362, 386, 386, 387, 387, 396, 396, 410, 410, 420, 420, 423, 424, 424, 431, 437, 437, 452, 452, 467, 469, 481, 493, 493, 494, 499, 499, 504, 504, 524, 538, 547, 562, 581, 699, 703, 722, 735, 752, 761, 801], "frequencies_at_zone_boundary_cm-1": {"q = (0, 0, 1)": [-175, -175, -170, -170, -146, -146, 78, 78, 80, 80, 99, 100, 100, 100, 103, 103, 103, 105, 106, 107, 107, 113, 114, 116, 118, 118, 121, 121, 146, 148, 160, 160, 162, 167, 177, 177, 182, 185, 185, 190, 190, 192, 199, 208, 218, 218, 220, 220, 224, 226, 238, 238, 251, 254, 266, 266, 276, 276, 283, 287, 302, 302, 305, 305, 312, 314, 314, 319, 333, 333, 340, 341, 341, 344, 348, 351, 352, 358, 364, 364, 368, 373, 373, 385, 385, 425, 425, 425, 431, 431, 436, 436, 439, 439, 448, 454, 455, 455, 458, 464, 464, 468, 491, 492, 492, 512, 524, 524, 527, 529, 548, 566, 665, 690, 717, 736, 745, 762, 773, 798], "q = (1/2, 0, 1/2)": [-167, -158, -154, 71, 74, 86, 87, 88, 90, 98, 100, 104, 105, 105, 106, 108, 109, 112, 113, 113, 114, 117, 118, 120, 120, 120, 121, 163, 164, 173, 185, 187, 191, 192, 197, 199, 200, 208, 209, 212, 213, 216, 218, 223, 228, 229, 231, 233, 233, 239, 242, 255, 257, 257, 258, 260, 262, 271, 274, 277, 286, 286, 293, 306, 311, 311, 312, 315, 322, 324, 330, 333, 334, 346, 348, 349, 352, 361, 367, 369, 372, 383, 386, 394, 398, 400, 408, 411, 412, 421, 425, 428, 434, 443, 446, 447, 458, 459, 462, 474, 480, 486, 490, 495, 496, 497, 519, 525, 536, 542, 572, 574, 690, 701, 717, 720, 734, 763, 772, 796], "q = (1/2, 1/2, 0)": [81, 82, 92, 93, 93, 94, 96, 96, 97, 98, 101, 102, 102, 102, 106, 107, 107, 108, 110, 115, 117, 117, 121, 123, 161, 176, 180, 182, 190, 191, 195, 196, 196, 198, 198, 201, 203, 206, 211, 213, 215, 225, 226, 228, 228, 232, 234, 236, 241, 242, 243, 247, 248, 253, 254, 262, 263, 268, 268, 277, 280, 284, 287, 295, 296, 298, 300, 314, 318, 318, 319, 331, 335, 351, 353, 354, 358, 360, 371, 374, 375, 377, 380, 383, 392, 396, 396, 400, 420, 423, 431, 436, 439, 440, 444, 445, 446, 460, 460, 465, 469, 478, 483, 489, 504, 524, 525, 530, 534, 543, 570, 581, 694, 710, 714, 736, 739, 765, 779, 793]}, "dispersion_cm-1": {"(ζ, 0, 0)": {"ζ = 0": [-181, -166, -166, -146, -145, 0, 0, 0, 99, 99, 99, 100, 100, 103, 105, 107, 107, 108, 109, 109, 110, "…", 722, 735, 752, 761, 801], "ζ = 1/2*": [-167, -158, -154, 73, 75, 78, 81, 97, 98, 98, 100, 101, 104, 104, 106, "…", 731, 737, 758, 772, 796], "ζ = 1": [-175, -175, -170, -170, -146, -146, 78, 78, 80, 80, 99, 99, 99, 100, 103, 103, 103, 105, 105, 107, 107, 113, 114, "…", 736, 745, 762, 773, 798]}, "(ζ, ζ, 0)": {"ζ = 0": [-181, -166, -166, -146, -145, 0, 0, 0, 99, 99, 99, 100, 100, 103, 105, 107, 107, 108, 109, 109, 110, "…", 722, 735, 752, 761, 801], "ζ = 1/4*": [-108, -72, 26, 39, 41, 56, 60, 93, 93, 94, 95, 97, 100, 103, 103, "…", 731, 735, 759, 765, 800], "ζ = 1/2": [81, 82, 92, 93, 93, 94, 96, 96, 97, 98, 101, 102, 102, 102, 106, "…", 736, 739, 765, 779, 793]}, "(0, 0, ζ)": {"ζ = 0": [-181, -181, -166, -166, -145, -145, 0, 0, 0, 99, 99, 99, 100, 100, 103, 105, 107, 107, 108, 109, 109, 110, 113, 115, "…", 730, 735, 752, 763, 801], "ζ = 1/2*": [-178, -178, -168, -168, -146, -146, 44, 44, 58, 98, 98, 100, 100, 102, 103, 103, 103, 103, 105, 107, 108, 111, "…", 734, 739, 763, 766, 800], "ζ = 1": [-175, -175, -170, -170, -146, -146, 78, 78, 80, 80, 99, 99, 99, 100, 103, 103, 103, 105, 105, 107, 107, 113, 114, "…", 736, 745, 762, 773, 798]}}, "density_of_states": {"bin_width_cm-1": 50, "percent_of_modes": [1, 6, 14, 9, 12, 10, 10, 8, 9, 7, 5, 2, 0, 1, 3, 2, 0], "percent_imaginary": 2.4}, "mean_frequency_cm-1": null, "zero_point_energy_meV_per_atom": null, "vibrational_entropy_J_per_K_mol_atoms": null, "isochoric_heat_capacity_J_per_K_mol_atoms": null}, "structure": {"cell": {"a": 8.01, "c": 16.438}, "sites": [["Ba", "8c", 0.2455, 0.2455, 0], ["Ba", "8c", 0.2481, 0.2481, 0.2528], ["Zr", "2a", 0, 0, 0.6266], ["Ti", "2a", 0, 0, 0.1312], ["Ti", "2a", 0, 0, 0.3795], ["Ti", "2a", 0, 0, 0.8773], ["Ti", "4b", 0, 0.5, 0.1321], ["Ti", "4b", 0, 0.5, 0.381], ["O", "2a", 0, 0, 0.2433], ["O", "2a", 0, 0, 0.4918], ["O", "2a", 0, 0, 0.7503], ["O", "2a", 0, 0, 0.9914], ["O", "4b", 0, 0.5, 0.2431], ["O", "4b", 0, 0.5, 0.4911], ["O", "8d", 0.2487, 0, 0.1222], ["O", "8d", 0.2489, 0, 0.3712], ["O", "8d", 0.2512, 0, 0.8719], ["O", "8d", 0.2592, 0, 0.6199]], "relaxed_in": "r²SCAN", "starting_structure": "an ordered model of a disordered alloy, made by putting other elements into a structure from the Materials Project or the Crystallography Open Database and relaxing it with the learned potential PET-OMat"}, "ground_state": {"method": "r²SCAN", "program": "our DFT code", "energy_above_hull_meV_per_atom": 5, "magnetic_order": "none"}, "notes_on_the_results": {"notes": ["There are imaginary modes at 3 of the 4 wavevectors that were calculated. The lowest calculated mode is 181i cm⁻¹ at Γ. It has 52% of its kinetic energy on Ti and 48% on O, and moves the atoms mostly perpendicular to c. So the crystal would distort at 0 K, unless zero-point motion prevents it. Heat can make such a structure stable, which harmonic phonons can't show.", "The optical frequencies at Γ are without the shift of the longitudinal modes, which takes none above the highest.", "The sums over the modes don't count as values, since they need every mode to be real. With every imaginary mode, which is 2.4% of all, taken as a real one of the same size, the sums over the zone give a mean frequency of 310 cm⁻¹, a zero-point energy of 57.6 meV per atom, and at 298 K an entropy of 22.1 and a heat capacity of 20.2 J/(K·mol of atoms). The lowest gap in the spectrum runs from 583 to 665 cm⁻¹."]}, "run_times": {"this_property": ["Our DFT code, r²SCAN single point, 181 runs: from 27 s (40 atoms, 4×4×4 k-mesh) to 2.2 min (80 atoms, 32 k-points) on 16 vCPUs (AMD EPYC), summing to 4.0 h.", "Our DFT code, r²SCAN DFPT permittivity and Born charges with their ground state (40 atoms, 32 k-points, further k-points of its own for the field's response): 51 s on 16 vCPUs (AMD EPYC).", "phonopy, phonon spectrum and thermal properties from given force constants (40 atoms): 15 s on 4 vCPUs (AMD EPYC).", "phonopy, phonon density of states from given force constants (40 atoms): 5 s on 4 vCPUs (AMD EPYC).", "phonopy, phonon dispersion from given force constants (40 atoms): 2 s on 4 vCPUs (AMD EPYC).", "Together these used 65 vCPU-hours."]}}